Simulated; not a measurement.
{"formula": "Y2Cu2Zn15", "space_group": "R-3m", "property": "optical response and colour of a metal", "method": {"name": "r²SCAN", "program": "dft", "known_error": "In our tests on 21 metals, its reflectance near 633 nm missed the measured one by 4 percentage points in the median, but by 19 to 28 in copper, TiN and AuAl₂, and in an earlier test by 38 in VN."}, "notes": ["The spectrum is that of independent particles, without local fields or spin–orbit coupling. The free electrons' damping isn't calculated, but taken as 0.1 eV. The transitions between bands are smeared by 0.1 eV, and their lifetimes, which would smooth peaks and dips, are left out.", "A reflectance is a flat surface's at normal incidence, and the colour is that of its mirror reflection in daylight. They and ε are means over polarisations. The film is free-standing and has that mean ε, and the sunlight is AM1.5G. The sphere is far smaller than the wavelength, and a value for a range is a mean over photon energy. The dip is the lowest clear local minimum from 390 to 750 nm, and its place is only rough.", "The lowest plasmon is taken as the first energy at which ε₁ rises through zero with an ε₂ under 2, or under 5 if that zero is sharp. The strongest peak of energy loss can lie far higher. Over 8 eV ε₁ often grazes zero, so the plasmon can be many eV wide, and another zero could have counted. Its energy hasn't been tested against measurement."], "values": {"unscreened_plasma_energy_of_free_electrons_eV": 4.17, "least_unscreened_plasma_energy_over_polarisations_eV": 3.95, "polarisation_of_plasmon_and_onset": "along c", "lowest_plasmon_eV": 12.73, "interband_onset_eV": null, "reflectance_percent": {"450 nm": 60, "550 nm": 51, "633 nm": 55, "650 nm": 57}, "permittivity_at_633_nm": {"ε1": -3.2, "ε2": 17}, "dip_in_reflectance": {"wavelength_nm": 560, "reflectance_percent": 51}, "interband_ε2": {"0.5 eV": 139, "0.75 eV": 61, "1 eV": 38, "1.25 eV": 27, "1.5 eV": 23, "2 eV": 16, "3 eV": 19, "5 eV": 6.4}, "plasmonic_quality_−ε1/ε2_at_633_nm": 0.19, "colour_CIELAB": {"L*": 78, "a*": 4, "b*": -7, "C*": 8}, "sunlight_absorbed_by_an_opaque_piece_percent": 34, "daylight_through_a_10_nm_film_percent": 24, "width_of_hyperbolic_range_eV": 0.0, "absorption_of_a_small_sphere_in_water_um2_per_um3": {"400 to 700 nm": 13, "700 to 1350 nm": 4.7}, "mean_interband_ε2_from_800_to_2500_nm": 48}, "structure": {"cell": {"a": 8.795, "c": 12.924}, "sites": [["Y", "6c", 0, 0, 0.3356], ["Cu", "6c", 0, 0, 0.0998], ["Zn", "9d", 0.5, 0, 0.5], ["Zn", "18f", 0.2897, 0, 0], ["Zn", "18h", 0.1643, 0.8357, 0.4861]], "relaxed_in": "r²SCAN", "starting_structure": "a calculated one from the Alexandria database"}, "ground_state": {"method": "r²SCAN", "program": "dft", "energy_above_hull_meV_per_atom": 29, "magnetic_order": "none"}, "notes_on_the_results": {"notes": ["The free electrons' plasma energy is 4.17 eV (4.0 across c and 4.6 along c). The plasmon is given for light polarised along c, where the crystal conducts best. That polarisation's ε₁ first rises through zero at 2.20 eV, but with an ε₂ of 14 that is too damped to count as a plasmon. The lowest zero that is sharp, or has little loss, is the plasmon at 12.73 eV.", "Up to 8 eV, the mean ε₂ of the transitions between bands has a local peak of 24 at 2.6 eV. For light polarised along c, the ε₂ of the transitions between bands is already over 1 at 0.3 eV, the lowest energy that is looked at, so no onset is given. A clear window, in which it stays under 1 just above the plasmon, is looked for only where the plasmon lies under 5 eV.", "At 633 nm, depending on the polarisation, it reflects 52% across c and 61% along c, a contrast of 9 points.", "The absorption of a small sphere of it in water has no strong, clear peak between 0.5 and 5 eV, but rises to 68 μm² per μm³ by 5 eV. The sphere's plasmon needs ε₁ near −3.5 and a small ε₂.", "From 2.03 eV to 2.19 eV, ε₁ is negative for one polarisation and positive for another. But to count as hyperbolic it has to be larger in size than ε₂ in both, and no such range is 0.05 eV wide. Within that stretch it comes nearest at 2.17 eV, where ε is 1.1 + 19i across c and −1.2 + 14i along c."]}, "run_times": {"this_property": ["r²SCAN single point with independent-particle optics (19 atoms, 200 k-points, 219 bands, k·p interpolation between the k-points): 2.9 min on 4 vCPUs (AMD EPYC)."]}}